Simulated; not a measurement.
{"formula": "LiNiPO4", "space_group": "Pnma", "property": "the optical frequencies, with the atoms that move in each", "method": {"name": "lattice dynamics at Γ, starting from the crystal as relaxed in PBE", "program": "our DFT code", "run_in": "PBE", "as_run": ["Our DFT code calculated the vibrations at Γ by perturbation theory in PBE, for the relaxed crystal, in its magnetic order."], "in_general": "The harmonic frequencies at the zone centre of the primitive cell are calculated in the ground state's own method and magnetic order, for a metal or an insulator. They leave out the longitudinal shift, anharmonicity and the rest of the zone, so they can't show that a crystal is stable. Against 15 or more crystals' measurements, r²SCAN's and HSE06's highest frequency was typically 2 or 3% off, more if soft. Our DFT code gives the force constants, or VASP the forces on displaced atoms, from which our own scripts take them. The scripts impose the crystal's symmetry and the acoustic sum rule, and find the modes."}, "notes": ["Our DFT code calculated the vibrations at Γ by perturbation theory in PBE, for the relaxed crystal, in its magnetic order."], "values": {"lowest_optical_vibration_at_Γ_in_cm⁻¹": 104, "highest_vibration_at_Γ_without_the_longitudinal_shift_in_cm⁻¹": 1070}, "structure": {"cell": {"a": 10.113, "b": 5.92, "c": 4.722}, "sites": [["Li", "4a", 0, 0, 0], ["Ni", "4c", 0.2253, 0.25, 0.4875], ["P", "4c", 0.4053, 0.25, 0.9203], ["O", "4c", 0.0485, 0.25, 0.7014], ["O", "4c", 0.4016, 0.25, 0.2457], ["O", "8d", 0.1667, 0.5419, 0.2782]], "relaxed_in": "PBE", "starting_structure": "a measured one from the Crystallography Open Database"}, "notes_on_the_results": {"notes": ["Optical vibrations at Γ in cm⁻¹, each with the element that has the largest share of its kinetic energy: 104 (53% Ni), 113 (60% Ni), 121 (41% O), 149 (53% O), 158 (70% Ni), 164 (65% Ni), 169 (80% O), 171 (45% O), 174 (37% O), 180 (78% Li), 181 (81% Ni), 183 (83% O), 183 (73% Ni), 186 (89% Ni), 197 (72% Li), 206 (34% O), 207 (39% O), 219 (79% Li), 221 (73% Li), 222 (44% O), 225 (79% O), 233 (56% O), 237 (64% O), 237 (77% O), 239 (58% Li), 240 (38% Li), 243 (51% O), 262 (45% O), 268 (60% O), 280 (41% Ni), 280 (59% Li), 285 (54% Ni), 285 (89% O), 297 (52% Li), 297 (95% O), 299 (95% O), 299 (82% O), 319 (86% O), 326 (93% O), 337 (53% O), 341 (53% Li), 387 (98% O), 402 (98% O), 404 (66% Li), 404 (65% Li), 422 (78% O), 427 (76% O), 430 (96% O), 437 (98% O), 458 (81% Li), 460 (75% O), 474 (59% Li), 481 (98% O), 503 (68% O), 504 (65% O), 527 (65% O), 532 (78% O), 533 (79% O), 544 (82% O), 544 (82% O), 547 (78% O), 589 (77% O), 590 (66% O), 600 (79% O), 601 (68% O), 873 (97% O), 875 (98% O), 878 (98% O), 878 (97% O), 885 (59% O), 892 (58% O), 898 (58% O), 905 (56% O), 951 (59% O), 957 (59% O), 962 (61% O), 1015 (57% O), 1017 (58% O), 1032 (57% O), 1039 (55% O), 1070 (56% O). In a polar crystal these are the transverse frequencies.", "Each element's frequency in cm⁻¹, if one of its atoms moved in every primitive cell, all in step, with the other atoms held, as a root mean square over sites and directions: Li 333, Ni 210, P 693 and O 558. The root mean square of all the frequencies at Γ, with the three acoustic ones as zero, is 518 cm⁻¹."]}, "run_times": {"this_calculation": ["Our DFT code, PBE DFPT Γ-point phonons with their ground state (28 atoms, 80 k-points, spin-polarised): 19 min on 16 vCPUs (Intel Xeon)."]}}